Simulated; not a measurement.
{"formula": "CuScSnSe3", "space_group": "P2_1/m", "property": "band gap under pressure", "method": {"name": "r²SCAN, from cells of slightly less and more volume with the shape and atoms relaxed, at 0 K", "program": "dft", "known_error": "In our tests of r²SCAN on nine mostly stiff crystals without moments, the gap's dE/d ln V was on average 1.0 eV from the measured one and its dE/dP 7 meV per GPa, though a soft crystal's error per GPa can be many times that."}, "notes": ["The slopes leave out spin–orbit coupling, which can change them.", "The remaining notes are on the crystal's structure and ground state.", "r²SCAN puts Cu's and Ag's filled d levels too high, so such a compound's gap is typically 0.6 to 1.1 eV too narrow, and can close."], "caution": "Some of these results are doubtful; see the notes after them.", "structure": {"cell": {"a": 4.007, "b": 10.184, "c": 6.933, "beta": 106.37}, "sites": [["Cu", "2e", 0.4325, 0.25, 0.9379], ["Sc", "2a", 0, 0, 0], ["Sn", "2e", 0.607, 0.25, 0.5147], ["Se", "2e", 0.0552, 0.25, 0.1539], ["Se", "4f", 0.3712, 0.0551, 0.7313]], "relaxed_in": "r²SCAN", "starting_structure": "a calculated one from the Alexandria database"}, "values": {"gap_slope_with_pressure_meV_per_GPa": null, "gap_slope_with_log_volume_eV": null, "least_direct_gap_slope_with_log_volume_eV": -0.42, "hydrostatic_bulk_modulus_GPa": 42.5}, "ground_state": {"method": "r²SCAN", "program": "dft", "energy_above_hull_meV_per_atom": 37, "band_gap_eV": 0.9, "band_gap_with_spin_orbit_eV": 0.87, "magnetic_order": "none"}, "notes_on_the_results": {"notes": ["With 2% less and more volume (steps of 0.02 in ln V), and the shape and atoms relaxed, the pressure changes by +0.89 and −0.81 GPa, which is a bulk modulus of 42.5 GPa. Each 1% of volume changes a by 0.36%, b by 0.31% and c by 0.30%, and the angles too.", "The r²SCAN gap changes by −22 meV when squeezed and by +12 meV when stretched. Those make no single slope. The squeezed side alone gives a dE/d ln V of 1.12 eV and the stretched side 0.60, and neither counts as a result.", "The least direct gap changes by +8 meV when squeezed and by −9 meV when stretched, so its dE/d ln V is −0.42 eV and its dE/dP is 10.0 meV per GPa.", "A slope of under 1 eV in the volume is within the method's error, so even its sign is unsure."]}, "run_times": {"this_property": ["r²SCAN relaxation in a fixed cell, 7 runs (12 atoms, 162 k-points): from 13 s (3 steps) to 60 s (5 steps) on 16 vCPUs, summing to 3.8 min.", "r²SCAN single point with band energies, 3 runs (12 atoms): from 7 s (108 k-points, bands at 47 k-points) to 9 s (105 k-points, bands at 73 k-points) on 16 vCPUs (AMD EPYC), summing to 23 s.", "Together these used 66 vCPU-minutes."]}}